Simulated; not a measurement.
{"formula": "MgZnSeS", "space_group": "P3m1", "property": "second-order optical susceptibility", "method": {"name": "r²SCAN perturbation theory to third order, for the electrons at low frequency with the ions held", "program": "The DFT code, with our own scripts for the figures over directions", "known_error": "In our tests on 17 crystals with gaps over 1.5 eV in r²SCAN, a main entry was typically 15% from the one measured with infrared light and at worst 3 times it, in NaNO₂, and small entries were far rougher."}, "notes": ["The response has local fields but no excitons, and keeps r²SCAN's own gap, which is about 2.3 eV on its k-mesh, though a mesh can miss the band edges.", "d is half of χ⁽²⁾, in Voigt's notation with x along a and z along c. Symmetry, and Kleinman's at low frequency, gives the entries that aren't listed, and all change sign in the inverted crystal.", "A powder's d is Kurtz and Perry's root mean square over orientations, which ignores phase matching. The largest d is a size, without its sign.", "Miller's ratio is the powder's d over the cube of the mean linear susceptibility.", "The remaining notes are on the crystal's structure and ground state.", "The gap in r²SCAN is typically 20 to 30% too narrow, by our tests."], "structure": {"cell": {"a": 3.995, "c": 6.586}, "sites": [["Mg", "1a", 0, 0, 0], ["Zn", "1b", "1/3", "2/3", 0.4793], ["Se", "1b", "1/3", "2/3", 0.8512], ["S", "1a", 0, 0, 0.3727]], "relaxed_in": "r²SCAN", "starting_structure": "a calculated one from the Open Quantum Materials Database"}, "values": {"powder_d_pm_per_V": 4.93, "largest_d_with_pump_and_harmonic_polarised_alike_pm_per_V": 7.37, "light_polarised_for_that_d": "at θ = 71° from z and φ = −30° from x", "d_pm_per_V": {"d22": -5.63, "d33": 3.81, "d31": -3.14}, "refractive_indices_for_light_polarised": {"across c": 2.206, "along c": 2.212}, "miller_ratio_pm_per_V": 0.085}, "ground_state": {"method": "r²SCAN", "program": "dft", "energy_above_hull_meV_per_atom": 86, "magnetic_order": "none"}, "run_times": {"this_property": ["r²SCAN DFPT Raman tensors and χ⁽²⁾ with their ground state (4 atoms, 144 k-points, 600-point k-mesh for the density and further k-points of its own for the field's response): 2.9 min on 16 vCPUs (Intel Xeon)."]}}